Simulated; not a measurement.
{"conductor": "Cu (fcc)", "boundary": "Σ3 (111)[1-10] symmetric tilt boundary (the coherent twin)", "disorientation_deg": 60.0, "guest": "C", "series": ["The resistance that guests add to the Σ3 (111)[1-10] symmetric tilt boundary of Cu (fcc)", "The resistance that C adds to conductors' grain boundaries"], "method": "Landauer transmission at zero bias between two semi-infinite perfect crystals, from plane-wave PAW DFT in our DFT code, in r²SCAN, PBEsol and LAK (the meta-GGA of Lebeda, Aschebrock and Kümmel), all on one structure. The junction's potential comes from a slab of 70 atoms, with about 15 Å or more of each crystal, k-points that span 38 Å or more, a Gaussian smearing of 0.1 eV and no search for lower electronic states. The program then solved that slab again with Fermi–Dirac occupations at 300 K, on k-points that it chose for an error of 1% in the resistance (784 inequivalent ones in r²SCAN, where the table of runs counts the first run's). Each crystal's potential comes from a bulk run of its own. The plane waves fade out smoothly around 450 eV in r²SCAN, 390 eV in PBEsol and 570 eV in LAK. The conductance per area, G, is averaged over the electrons' energies at 300 K, with the atoms at rest, and is summed over 1,223 inequivalent k-points in r²SCAN, which the program refined. With G₁ and G₂ the perfect crystals' ballistic conductances, the specific resistance is 1/G − (1/G₁ + 1/G₂)/2, a formula that takes the arriving electrons' directions to be randomised. 1 fΩ m² is 10⁻¹⁵ Ω m². Those sizes and methods are of the cell with 6.02 guests per nm². The clean boundary has the same cutoffs, in its own repeat.", "structure_found_by": "The clean boundary is flat, ordered and at 0 K. 3,379 trials on interatomic potentials, ranked by the learned potential PET-MAD, proposed its forms. r²SCAN relaxed the best in a periodic bicrystal, whose boundaries are about 12 Å apart, and this is the lowest that ended soundly, or the simplest that ties with it. It was then set between two perfect crystals at r²SCAN's lattice, which were held at the offset of that bicrystal's grains, and r²SCAN relaxed the 19 Å between them again, in a slab with about 7 Å or more of each. At 1.51 guests per nm², a learned potential proposed the guest's sites, r²SCAN relaxed 4 of them, and the lowest sound one was taken. Each denser cell starts from that site in a smaller repeat, with no new search, so it needn't be the lowest form at its coverage, and whether it would form wasn't calculated. Every cell was relaxed as a bicrystal with guests at one of its two boundaries, whose grains could part and slide, and then between perfect crystals as the clean one was. The guests are an ordered array, and not a random one. The dilute guest had no moment over 0.1 μB, so no cell has spin.", "tests": "On 15 ordered grain boundaries in 11 conductors, 25 Å of each crystal in the slab changed the resistance by at most 0.5%. Relaxing a region about 10 Å thicker around each of those boundaries changed its resistance by at most 2%. As a second code, SIESTA with TBtrans repeated 200 of our smaller ordered boundaries in PBEsol, on the same structures and by the same formula. Of those, 95 had a guest, and 183 were drawn at random. It gave no result on 2 more. Our DFT code's whole resistance differed from SIESTA's by a median 1.3%, and by at most 20%. In seven null tests, in which the guest was the host's own atom in a shaken supercell, the resistance came within 1.5% of the clean boundary's, and our margin for a real change is twice that. Without the refined run, what the guests add in the main method moved by a median 0.2% of the clean boundary's resistance, and by at most 3%, in 51 cells of 19 cases. A null test at copper's coherent twin was then 3.6% off, so without that run the margin is 7% at a boundary that reflects under a tenth.", "lab_check": "We found no usable measurement of what a known amount of an impurity adds to a boundary's resistance. On elemental metals' clean boundaries this method missed its lab check, as in earlier studies, since real polycrystals resisted up to several times as much.", "the_dilute_site": {"about": "In r²SCAN, PBEsol and RPBE, on r²SCAN's structures, scaled to each method's lattice, at a fixed length and at 0 K. A negative energy favours the boundary over the guest's lowest site in the bulk. In 20 tests, twice the area moved such an energy by about 0.04 eV on average (3 to 6% of the mean size), and by 0.2 eV at most. The lab check above isn't of these energies.", "sort": "an added atom", "distance_from_the_boundary's_plane_A": 1.02, "segregation_energy_eV": {"r²SCAN": -0.04, "PBEsol": -0.04, "RPBE": -0.03}}, "by_coverage": [{"guests_per_nm2": 1.51, "guests'_spacing_along_their_rows_and_between_those_A": [8.8, 7.6], "doubts": ["Some of these results are doubtful; see the notes after them."], "results": {"r²SCAN": {"specific_resistance_fOhm_m2": 0.222, "conductance_per_fOhm_m2": 0.8939, "perfect_crystal's_ballistic_conductance_per_fOhm_m2": 1.12, "percent_of_channels_reflected": 19.9, "program's_estimate_of_the_k_sum's_error_in_the_conductance_percent": 0.6}, "PBEsol": {"specific_resistance_fOhm_m2": 0.219, "conductance_per_fOhm_m2": 0.8963, "perfect_crystal's_ballistic_conductance_per_fOhm_m2": 1.11, "percent_of_channels_reflected": 19.6, "program's_estimate_of_the_k_sum's_error_in_the_conductance_percent": 0.4}, "LAK": {"specific_resistance_fOhm_m2": 0.232, "conductance_per_fOhm_m2": 0.8857, "perfect_crystal's_ballistic_conductance_per_fOhm_m2": 1.12, "percent_of_channels_reflected": 20.6, "program's_estimate_of_the_k_sum's_error_in_the_conductance_percent": 0.8}}, "clean_boundary's_specific_resistance_fOhm_m2": {"r²SCAN": 0.0266, "PBEsol": 0.0287, "LAK": 0.0271}, "added_resistance_fOhm_m2": {"r²SCAN": 0.196, "PBEsol": 0.19, "LAK": 0.205}, "added_as_percent_of_the_clean": {"r²SCAN": 737, "PBEsol": 661, "LAK": 756}, "agreement": "All 3 methods with a value have it raise the resistance, by 661% to 756%.", "in_r²SCAN": {"guest's_neighbours_within_1.25_times_its_shortest_bonds_A": {"Cu": [1.91, 1.91, 1.91, 1.91, 1.91, 1.91]}, "widening_over_the_clean_boundary_A": 0.07, "grains'_slide_from_the_start_A": 0.0, "largest_change_in_a_distance_under_3.5_A_from_the_start_A": 0.02, "guest's_Bader_charge_e": -1.01}, "notes_on_the_results": {"doubts": ["In r²SCAN and LAK this cell or the clean one lacks the second, refined self-consistent run, so their difference is less sure."]}}, {"guests_per_nm2": 3.01, "guests'_spacing_along_their_rows_and_between_those_A": [5.1, 6.6], "results": {"r²SCAN": {"specific_resistance_fOhm_m2": 0.388, "conductance_per_fOhm_m2": 0.7782, "perfect_crystal's_ballistic_conductance_per_fOhm_m2": 1.11, "percent_of_channels_reflected": 30.2, "program's_estimate_of_the_k_sum's_error_in_the_conductance_percent": 0.5}, "PBEsol": {"specific_resistance_fOhm_m2": 0.379, "conductance_per_fOhm_m2": 0.7828, "perfect_crystal's_ballistic_conductance_per_fOhm_m2": 1.11, "percent_of_channels_reflected": 29.7, "program's_estimate_of_the_k_sum's_error_in_the_conductance_percent": 0.6}, "LAK": {"specific_resistance_fOhm_m2": 0.408, "conductance_per_fOhm_m2": 0.7658, "perfect_crystal's_ballistic_conductance_per_fOhm_m2": 1.11, "percent_of_channels_reflected": 31.3, "program's_estimate_of_the_k_sum's_error_in_the_conductance_percent": 0.5}}, "clean_boundary's_specific_resistance_fOhm_m2": {"r²SCAN": 0.0266, "PBEsol": 0.0287, "LAK": 0.0271}, "added_resistance_fOhm_m2": {"r²SCAN": 0.361, "PBEsol": 0.35, "LAK": 0.381}, "added_as_percent_of_the_clean": {"r²SCAN": 1361, "PBEsol": 1219, "LAK": 1405}, "agreement": "All 3 methods with a value have it raise the resistance, by 1219% to 1405%.", "in_r²SCAN": {"guest's_neighbours_within_1.25_times_its_shortest_bonds_A": {"Cu": [1.9, 1.91, 1.91, 1.91, 1.91, 1.91]}, "widening_over_the_clean_boundary_A": 0.19, "grains'_slide_from_the_start_A": 0.01, "largest_change_in_a_distance_under_3.5_A_from_the_start_A": 0.2, "guest's_Bader_charge_e": -1.01}}, {"guests_per_nm2": 6.02, "guests'_spacing_along_their_rows_and_between_those_A": [4.4, 3.8], "results": {"r²SCAN": {"specific_resistance_fOhm_m2": 0.517, "conductance_per_fOhm_m2": 0.7068, "perfect_crystal's_ballistic_conductance_per_fOhm_m2": 1.11, "percent_of_channels_reflected": 36.5, "program's_estimate_of_the_k_sum's_error_in_the_conductance_percent": 0.4}, "PBEsol": {"specific_resistance_fOhm_m2": 0.5, "conductance_per_fOhm_m2": 0.7158, "perfect_crystal's_ballistic_conductance_per_fOhm_m2": 1.11, "percent_of_channels_reflected": 35.8, "program's_estimate_of_the_k_sum's_error_in_the_conductance_percent": 0.3}, "LAK": {"specific_resistance_fOhm_m2": 0.55, "conductance_per_fOhm_m2": 0.6906, "perfect_crystal's_ballistic_conductance_per_fOhm_m2": 1.11, "percent_of_channels_reflected": 38.0, "program's_estimate_of_the_k_sum's_error_in_the_conductance_percent": 0.3}}, "clean_boundary's_specific_resistance_fOhm_m2": {"r²SCAN": 0.0266, "PBEsol": 0.0287, "LAK": 0.0271}, "added_resistance_fOhm_m2": {"r²SCAN": 0.49, "PBEsol": 0.471, "LAK": 0.523}, "added_as_percent_of_the_clean": {"r²SCAN": 1845, "PBEsol": 1639, "LAK": 1927}, "agreement": "All 3 methods with a value have it raise the resistance, by 1639% to 1927%.", "in_r²SCAN": {"guest's_neighbours_within_1.25_times_its_shortest_bonds_A": {"Cu": [1.92, 1.92, 1.92, 1.92, 1.92, 1.92]}, "widening_over_the_clean_boundary_A": 0.34, "grains'_slide_from_the_start_A": 0.0, "largest_change_in_a_distance_under_3.5_A_from_the_start_A": 0.16, "guest's_Bader_charge_e": -1.02}}], "the_boundary": {"about": "In r²SCAN, for the clean boundary in the periodic bicrystal. A bond joins atoms within 3.05 Å. An atom is disturbed if its neighbours lie, as a root mean square, over a tenth of the shortest bond from their places in either grain. So small an energy is sensitive to the k-points. ", "lattice_constants_A": [3.576, 3.576, 3.576], "energy_J_m2": 0.024, "excess_volume_A3_per_A2": 0.0, "repeat's_area_A2": 5.5, "the_boundary's_plane_is": "a mirror", "disturbed_atoms_per_nm2": 18.1, "net_bonds_missing_per_nm2": 0.0, "shortest_distances_A": {"bicrystal": {"Cu–Cu": 2.53}, "bulk": {"Cu–Cu": 2.53}}}, "structure_at_6.02_guests_per_nm2": {"guest's_place_among_the_atoms_between_counted_from_0": 12, "repeat_in_the_plane_A": [[3.7926, 2.1896, 0.0], [-3.7926, 2.1896, 0.0]], "lower_crystal": {"fills_the_heights_below_A": 3.072, "vectors_A": [[1.2642, -2.1896, 0.0], [2.5284, 0.0, 0.0], [1.2642, -0.7299, 2.0644]], "atoms_A": [["Cu", -0.011, 2.198, 6.169]]}, "atoms_between_A": [["Cu", -1.273, 2.926, 4.104], ["Cu", 1.253, 2.93, 4.104], ["Cu", -0.013, 0.736, 4.104], ["Cu", -0.01, 2.197, 6.168], ["Cu", -2.539, 2.199, 6.168], ["Cu", 2.516, 2.197, 6.168], ["Cu", 1.253, 1.468, 8.232], ["Cu", -0.011, 3.657, 8.23], ["Cu", -1.275, 1.468, 8.23], ["Cu", 1.253, 2.974, 10.319], ["Cu", -1.235, 2.905, 10.319], ["Cu", -0.051, 0.715, 10.319], ["C", 1.253, 1.468, 11.513], ["Cu", -0.053, 2.222, 12.697], ["Cu", -2.54, 2.149, 12.697], ["Cu", 2.559, 2.222, 12.698], ["Cu", 1.253, 2.932, 14.779], ["Cu", -1.271, 2.925, 14.779], ["Cu", -0.016, 0.735, 14.779], ["Cu", 1.253, 1.467, 16.84], ["Cu", -0.011, 3.657, 16.842], ["Cu", -1.275, 1.467, 16.842], ["Cu", -0.012, 2.198, 18.906], ["Cu", -2.539, 2.196, 18.906], ["Cu", 2.518, 2.198, 18.906], ["Cu", -1.276, 2.928, 20.969], ["Cu", -0.01, 0.738, 20.969], ["Cu", 1.253, 2.926, 20.969]], "upper_crystal": {"fills_the_heights_above_A": 22.001, "vectors_A": [[-1.2642, 2.1896, 0.0], [-2.5284, 0.0, 0.0], [-1.2642, 0.7299, 2.0644]], "atoms_A": [["Cu", -0.011, 2.197, 18.904]]}}, "notes_on_the_results": {"doubts": ["In r²SCAN the guest hardly binds to this boundary, if at all, so it wouldn't gather there. Its site lies 1.0 Å from the plane."]}, "run_times": ["r²SCAN relaxation between two leads, in our DFT code, 2 runs (15 to 46 atoms): 8 to 105 s each on 16 vCPUs (AMD EPYC).", "r²SCAN relaxation of a bicrystal and its third vector, in our DFT code, 2 runs (144 to 145 atoms): 11 s each on one H200.", "r²SCAN relaxation between two leads, in our DFT code, 2 runs (91 to 169 atoms): 14 to 19 s each on one H200.", "transmission in our DFT code, with no result as it passed its time limit, 2 runs: 7,204 s each on one H200.", "r²SCAN transmission in our DFT code, 2 runs (70 to 265 atoms): 11,304 to 16,165 s each on 32 vCPUs (AMD EPYC).", "r²SCAN transmission in our DFT code, 3 runs (23 to 265 atoms): 54 to 757 s each on one H200.", "PBEsol transmission in our DFT code, 2 runs (139 to 265 atoms): 346 to 3,303 s each on one H200.", "LAK transmission in our DFT code, in which at least one calculation stopped for want of memory (265 atoms): 848 s on 32 vCPUs (AMD EPYC).", "LAK transmission in our DFT code, 3 runs (23 to 265 atoms): 41 to 1,605 s each on one H200.", "PBEsol transmission in our DFT code, 2 runs (23 to 70 atoms): 109 to 15,569 s each on 32 vCPUs (AMD EPYC).", "r²SCAN relaxation of a bicrystal and its third vector, in our DFT code, 4 runs (36 to 73 atoms): 10 to 126 s each on 16 vCPUs (AMD EPYC).", "LAK transmission in our DFT code (70 atoms): 27,437 s on 32 vCPUs (AMD EPYC)."]}